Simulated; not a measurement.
{"film": "amorphous In–W oxide (In:W = 5:1)", "defect": "one H in an oxygen vacancy", "series": "Single H atoms in oxygen vacancies in amorphous In–W oxide (In:W = 5:1), from site to site", "method": "Plane-wave PAW DFT in our DFT code, at the one k-point (¼, ¼, ¼) and at the film's own fixed lattice. r²SCAN found the structures, with the middle of a smooth cutoff at 330 eV in the searches and then at 540 eV. HSE06, DD-PBE0 and HISS are single points at those structures, at 510 eV. DD-PBE0 has 1/ε∞ = 0.258 of exact exchange, by the film's calculated ε∞, and HISS is a double range-separated hybrid. An even number of electrons was relaxed without spin, and then tested for a lower magnetic state in r²SCAN, but in the hybrids' single points only at saddles with a narrow gap, and where W has about a fifth or more of r²SCAN's highest filled level. \"HSE06, relaxed\" is no single point, but has each structure converged again in HSE06. At each charge DFT relaxed starting structures about the site, and for a full shell that stayed there a learned potential proposed more. The lowest form at the site was taken, which needn't be the lowest in the cell. Where hops were searched, it then settled, step by step, into any lower minimum that it reaches with its electrons kept, either over less than 0.2 eV or, if that minimum is no hop away, by a way no higher than its lowest hop. Values are for the settled form unless they say otherwise. No search was made for single electrons on one or two W ions, which r²SCAN may not hold. Only forms with the H on metal were searched, and a hydroxyl beside trapped electrons may lie lower, as one did by 1.1 eV in r²SCAN in a cell of amorphous SnO₂. Further electrons count as the defect's if a metal within 4.2 Å of the H has a good share of them, so their trap may be a new bond beside it. Some starts at −1 moved metals, an O or the H by 1 to 3 Å to make room for one, and how fast such a form arises is unknown. The learned potential followed up only the first round of those starts, and only where that gave a new or lower form. A formation energy has the Fermi level at the conduction edge, counts O from ½O₂ and H from ½H₂ at rest, and has Kumagai and Oba's correction for a charge's images. A level (q/q′) is the Fermi level at which those charges tie. Levels are counted from the same method's conduction edge in the perfect cell, with its atoms at rest, so a negative one is in the gap and a positive one in the band. That edge is at Γ, from a 2×2×2 mesh. Electrons that spread over more than a quarter of the atoms are the band's, and give no value. Atoms' shares and charges, lengths and harmonic wavenumbers are r²SCAN's. A free energy adds the ideal gas and three modes for each atom that comes or goes, and no other change in the film's vibrations or edges. To see whether the glass itself had relaxed, each full shell's form was undone, with any missing O put back in the best of up to 25 holes. A form one hop away wasn't, and may include such a gain. It's the end of one of the lowest few hops, and others may end lower. A metal counts as bonded to O and to H within 2.65 and 2.45 Å for In and 2.55 and 2.25 Å for W. A bond to O is broken or made if it passes that by 0.15 Å on both sides. Coordinates are in Å from the O, the vacant site, the H or the middle of two H.", "film's_making": "The film is modelled by 6 cubic and periodic cells of 165 atoms, with no surface and no hydrogen of their own. They're fully oxidised (In at +3, W at +6), so no cation dopes them, and they have no carriers. A learned potential cooled each from a melt, at 30 K/ps from 1,900 to 700 K, at no pressure. Its cations began mixed at random, and cells so small can't show whether they would separate. r²SCAN relaxed the cells to zero pressure, though a cube keeps a shear stress, mostly of 1 to 2 GPa, and aged them: it put a vacancy (neutral, and +2) or a proton at each O, or a hydride beside each metal atom, relaxed, undid that and relaxed again, and kept forms that were over 0.04 eV lower with no O–O or metal–metal bond. A wider search can still find lower ones. A sputtered or ALD film isn't made so, and its structure may differ.", "known_errors": "A random sample of defects was repeated, across some tens of amorphous oxides of In or Sn with various other cations. At the same structures, 34 r²SCAN levels differed in VASP by 0.03 eV, and 70 formation energies by 0.05 (root mean squares; 2 and 4% of the gap). From each method's conduction edge, 136 levels lay on average 0.53 eV higher in r²SCAN than in the RPA with G₀W₀'s edge, and 0.38 higher in HSE06 (20 and 14% of G₀W₀'s gap). DD-PBE0's and HISS's differed from the RPA's by 2 and 4% of it (root mean squares), though their gaps are 19 and 23% wider. None of those was a one-electron level, or that of a hydroxyl's own search. The following tests are of the same methods in amorphous In–Ga–Zn oxides, and not in this film. At 34 sites r²SCAN's search was repeated with twice the effort and another seed. Of their 60 forms, 49 kept their energy within 0.05 eV. Seven came out lower, by up to 0.4 eV (about 30% of r²SCAN's gap), and four higher, by up to 0.75. Forms in five compositions were relaxed again in cells eight times as large, in r²SCAN at the lower cutoff and with no new search. Some bare vacancies then gave their electrons to the band, and fell by 0.4 to 1.5 eV (30% of r²SCAN's gap or more), so the small cell can hold forms that a film wouldn't. They were all three neutral ones whose filled level lay within 0.3 eV of the conduction edge, three of 13 from there to 0.7, and seven of nine at +1 within 0.6, but none of 13 deeper forms. With electrons kept at the defect, 39 levels moved by 0.05 eV (root mean square; 4% of that gap), and 81 formation energies by 0.06, but 20 others, in which more than five atoms move over 0.5 Å, by 0.18 (15%). Those tests were made before starts that rearrange the film were added at −1. With about twice the starts, that form's energy then stayed within 0.05 eV at 11 of 16 sites, fell at two, by up to 0.7 eV (about half of r²SCAN's gap), and rose at three, by up to 0.5. In cells eight times as large, 20 forms with two electrons trapped beside one H were relaxed again too. Five of the nine whose filled level lay over r²SCAN's conduction edge or within 0.3 eV of it gave them to the band, but none of 11 deeper ones. With their electrons kept, their levels moved by 0.05 eV (root mean square; 3% of r²SCAN's gap).", "lab_check": "Nothing that this method gives for defects in this film has been checked against measurements. Against six measured amorphous oxides with Sn or Mg, HSE06's gaps were on average 31% too narrow, and HISS's and DD-PBE0's 12 and 15% off (root mean squares). What follows is of the same method in oxides of In, Ga and Zn alone. We found no measured thermodynamic level or formation energy of this defect in an amorphous film, so those and their trends with composition are unchecked. In crystalline ZnO, r²SCAN makes H on an O site a shallow donor, as is observed. Five of hydrogen's harmonic wavenumbers in crystalline ZnO and In₂O₃ were 5.3% from measured ones in r²SCAN (root mean square, with the stretches' anharmonicity taken out), which just misses our bar of 5%. This defect's two were 8% low and 5% high. HSE06's gap of amorphous InGaZnO₄ is 21% under measured ones, and DD-PBE0's and HISS's are 8 to 9% over.", "cell": {"atoms": "In50 W10 O105", "side_Å": 13.11, "film's_density_g/cm³": 6.73}, "site": "cell 1, site 89 (In3), an O that was chosen at random, apart from its cell's others", "that_O_in_the_perfect_film": {"its_metals_(and_how_many_O_each_has)": "In at 2.05 Å (5 O), In at 2.08 Å (5 O), In at 2.11 Å (6 O)", "Bader_charge_e": -1.26, "electron's_potential_energy_over_the_mean_at_O_eV": 0.93, "atoms_within_3.5_Å_xyz": "O 0.00 0.00 0.00; In 1.91 0.39 0.64; In -0.34 0.31 -2.03; In -1.28 1.45 0.84; O -1.98 1.30 -1.25; O 0.55 1.81 1.95; O 2.39 0.17 -1.42; O -0.45 -2.31 1.71; O 2.09 -2.27 0.03; O 1.84 -0.67 2.49; O -0.19 -1.65 -2.72; O -2.51 -2.01 -0.62; O 0.66 2.00 -2.59"}, "cell's_gap_eV": {"r²SCAN": 1.65, "HSE06": 2.64, "DD-PBE0": 3.43, "HISS": 3.56, "HSE06, relaxed": 2.67}, "calculated_static_permittivity_in_the_correction": 15.1, "charges": [{"charge": "+1", "starting_structures": "24", "hydrogen_is": "H on metal", "hydrogen": [{"nearest_O_Å": 2.474, "its_metals": "In at 1.90 Å (5 O), In at 1.93 Å (4 O)", "Bader_charge_e": -0.46}], "from_the_chosen_site_Å": 0.37, "film's_change": {"furthest_move": "O by 0.50 Å"}, "atoms_within_3.5_Å_xyz": "H 0.00 0.00 0.00; In 1.73 0.39 0.68; In -0.39 0.29 -1.86; O 1.99 0.25 -1.45; O -2.08 1.03 -0.91; In -1.71 1.59 1.04; O 0.20 1.75 1.89; O -0.79 -2.11 1.63; O 1.72 -2.19 0.06; O 1.48 -0.63 2.53; O -0.52 -1.61 -2.63; O 0.23 2.07 -2.58; O 0.26 3.46 -0.20", "H's_wavenumbers_cm⁻¹": [1440, 1069, 676], "formation_energy_eV": {"r²SCAN": 2.66, "HSE06": 2.59, "DD-PBE0": 2.95, "HISS": 3.09, "HSE06, relaxed": 2.62}, "of_which_the_images'_correction_in_r²SCAN_eV": 0.1, "a_lower_form_one_hop_away": {"hop": "from H on metal to a hydroxyl", "barrier_in_r²SCAN_eV": 0.98, "formation_energy_eV": {"r²SCAN": 2.62, "HSE06": 2.3, "DD-PBE0": 2.66, "HISS": 2.75, "HSE06, relaxed": 2.36}}, "to_add_for_a_free_energy_eV": {"for its H, against 0.05 bar of H₂": {"100 °C": 0.31, "250 °C": 0.44}, "note": "Those two gases can't be in equilibrium together. In H₂, water sets a far lower potential for O, which wasn't calculated."}}, {"charge": "0", "starting_structures": "7, of which 7 gave electrons to the conduction band", "no_form": "r²SCAN found none here, and the hybrids weren't tried."}, {"charge": "−1", "starting_structures": "60, of which 38 gave electrons to the conduction band and 2 trapped their charge elsewhere in the film", "hydrogen_is": "H on metal", "hydrogen": [{"nearest_O_Å": 2.513, "its_metals": "In at 1.75 Å (4 O)", "Bader_charge_e": -0.41}], "trapped_electrons": {"of_the_highest_filled_level": "In with 3 O has 26% (and gains 0.84 e), In with 4 O has 10% (and gains 0.22 e)", "closest_of_those_metals": "In–In at 2.75 Å, against 3.26 in the perfect film"}, "from_the_chosen_site_Å": 0.41, "film's_change": {"furthest_move": "O by 1.25 Å", "move_over_0.5_Å": "6 O and 4 In", "bonds_broken": "9 In–O", "bonds_made": "5 In–O"}, "atoms_within_3.5_Å_xyz": "H 0.00 0.00 0.00; In 1.50 0.50 0.75; In -0.87 0.36 -2.33; O -2.16 1.04 -0.76; In -1.74 1.60 1.17; O 0.40 1.94 -1.90; O 0.14 1.86 2.04; O 2.69 -0.19 -0.89; O -0.77 -2.10 1.88; O -0.16 -1.59 -2.49; O 1.78 -2.36 0.35; O 1.50 -0.54 2.64; O -2.72 -1.80 -0.39; In 0.90 -3.00 -1.41", "H's_wavenumbers_cm⁻¹": [1691, 652, 617], "trapped_electrons'_Kohn–Sham_level_eV": {"r²SCAN": -0.57, "HSE06": -1.08, "DD-PBE0": -1.8, "HISS": -1.51, "HSE06, relaxed": -1.25}, "formation_energy_eV": {"r²SCAN": 4.4, "HSE06": 3.81, "DD-PBE0": 3.48, "HISS": 3.66, "HSE06, relaxed": 3.77}, "of_which_the_images'_correction_in_r²SCAN_eV": 0.04, "to_add_for_a_free_energy_eV": {"note": "Those two gases can't be in equilibrium together. In H₂, water sets a far lower potential for O, which wasn't calculated."}}], "level_(+1/−1)_from_the_conduction_edge_eV": {"r²SCAN": 0.87, "HSE06": 0.61, "DD-PBE0": 0.27, "HISS": 0.29, "HSE06, relaxed": 0.57}, "that_level_with_the_lower_forms_one_hop_away_eV": {"r²SCAN": 0.89, "HSE06": 0.75, "DD-PBE0": 0.41, "HISS": 0.46, "HSE06, relaxed": 0.71}, "stable_charge_at_the_conduction_edge,_before_any_hop": {"r²SCAN": "+1", "HSE06": "+1", "DD-PBE0": "+1", "HISS": "+1", "HSE06, relaxed": "+1"}, "those_methods_agree_on_it": true, "notes": ["At charge −1, the film doesn't go back once the defect is undone, but in r²SCAN stays 0.25 eV over where it began."], "note_on_the_runs": "A run of rough relaxations has up to four, with the time of all and the steps of the longest.", "run_times": ["rough r²SCAN relaxations of a search, in our DFT code, 39 runs (165 atoms): 100 to 3,163 s each on 4 vCPUs (AMD EPYC, Intel Xeon).", "relaxations with a learned potential, and not DFT, 2 runs (165 atoms): 6 to 8 s each on one shared H100.", "r²SCAN relaxation and single point, in our DFT code, 4 runs (165 atoms): 227 to 966 s each on 8 vCPUs (AMD EPYC, Intel Xeon).", "single points in HSE06, DD-PBE0, HISS, with the search for lower states, in our DFT code, 3 runs (165 atoms): 47 to 56 s each on one H100.", "HSE06 relaxation and single point, in our DFT code, 3 runs (165 atoms): 26 to 36 s each on one H100.", "r²SCAN force constants by finite differences, in our DFT code, 3 runs (165 atoms): 238 to 295 s each on 8 vCPUs (AMD EPYC).", "the molecule O₂ in each method, in our DFT code (2 atoms): 322 s on 8 vCPUs (Intel Xeon).", "the molecule H₂ in each method, in our DFT code (2 atoms): 44 s on one H200.", "single points in r²SCAN, HSE06, DD-PBE0, HISS, with the search for lower states, in our DFT code (165 atoms): 172 s on one H100.", "single points in HSE06, with the search for lower states, in our DFT code (165 atoms): 47 s on one H100."]}